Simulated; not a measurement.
{"formula": "AuGa2", "space_group": "Fm-3m", "property": "relaxed structure and ground state", "method": {"name": "r²SCAN+rVV10", "program": "dft", "spin_orbit_shift_from": {"band gap": "r²SCAN+rVV10+SOC", "formation energy": "r²SCAN+rVV10+SOC"}, "in_general": "The crystal is relaxed with density functional theory in a plane-wave PAW code, using r²SCAN+rVV10, with spin. That is r²SCAN, a meta-GGA functional, with the nonlocal rVV10 term for dispersion forces. DFT starts from a learned potential's guess (PET-MAD or PET-OMat) where that lies near the starting structure, and from the starting structure too where the guess goes far. A few collinear magnetic orders are tried wherever a moment survives, and the relaxation keeps the starting symmetry unless such an order lowers it. All this is at 0 K, for perfectly ordered crystals, without zero-point energy, spin–orbit coupling or a Hubbard U."}, "structure": {"cell": {"a": 6.069}, "sites": [["Au", "4a", 0, 0, 0], ["Ga", "8c", 0.25, 0.25, 0.25]], "relaxed_in": "r²SCAN+rVV10", "starting_structure": "a measured one from the Crystallography Open Database", "before_relaxation": {"space_group": "Fm-3m", "cell": {"a": 6.063}, "sites": [["Au", "4a", 0, 0, 0], ["Ga", "8c", 0.25, 0.25, 0.25]]}}, "values": {"volume_Å3_per_atom": 18.63, "density_g_per_cm3": 10.0, "formation_energy_eV_per_atom": -0.212, "cohesive_energy_eV_per_atom": 3.5, "band_gap_eV": 0.0, "formation_energy_with_spin_orbit_eV_per_atom": -0.24, "band_gap_with_spin_orbit_eV": 0.0, "magnetic_order": "none"}, "measured": ["Measured at an unlisted temperature: a = 6.063 Å (Wyckoff, Crystal Structures, volume 1, 1963; COD 9009000). The relaxed volume is 0.3% larger."], "notes_on_the_results": {"notes": ["Relaxed AuGa₂: space group Fm-3m, 3 atoms in the primitive cell, 18.63 Å³ per atom, 10.00 g/cm³", "Neighbours: Au has 8 Ga at 2.63 Å [cube]. Ga has 4 Au at 2.63 Å and 6 Ga at 3.03 Å.", "Formation energy: −0.212 eV per atom, from fcc Au (space group Fm-3m) and α-Ga (space group Cmce).", "Magnetism: no moments. No lower state came from starting with parallel spins.", "Band gap (r²SCAN+rVV10): none, so it is a metal. The density of states at the Fermi level, averaged over about 0.1 eV, is 0.27 per eV per atom.", "In r²SCAN+rVV10 it is a metal with spin–orbit coupling and without it. The coupling hardly changes the density of states at the Fermi level.", "In r²SCAN+rVV10 the coupling lowers the formation energy by 0.028 eV per atom, to −0.240."]}, "run_times": {"this_calculation": ["r²SCAN+rVV10 single point, 4 runs (3 atoms): from 3 s (6×6×6 k-mesh, spin-polarised) to 6 s (8×8×8 k-mesh, spin-polarised, light settings) on 4 vCPUs (AMD EPYC), summing to 19 s.", "r²SCAN+rVV10 relaxation, 2 runs (3 atoms): 5 s (9×9×9 k-mesh, 5 steps) and 15 s (16×16×16 k-mesh, 6 steps) on 4 vCPUs (AMD EPYC).", "r²SCAN+rVV10 single point with band energies (3 atoms, 9×9×9 k-mesh, bands at 132 k-points): 4 s on 4 vCPUs (AMD EPYC).", "r²SCAN+rVV10 single point with density of states (3 atoms, 14×14×14 k-mesh): 6 s on 4 vCPUs (AMD EPYC).", "r²SCAN+rVV10+SOC single point with density of states (3 atoms, 14×14×14 k-mesh): 5 s on 16 vCPUs (AMD EPYC).", "Together these used 4.6 vCPU-minutes."]}}